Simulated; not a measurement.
{"formula": "C4H4BrCu3N6", "space_group": "P-1", "property": "relaxed structure and formation energy", "method": {"name": "r²SCAN+rVV10", "program": "dft", "known_error": "On molecular and organic crystals with hydrogen in our tests, none with a Hubbard U, it put 14 formation energies 0.1 eV per atom below their measured enthalpies, and made volumes 5% too small, on average. Its competing phases and elements may have used any of our builds. Put on one zero, their energies agreed within 0.13 meV per atom in nine of ten, but about one magnetic run in fifty ended in another state."}, "notes": ["The hull is built from a list of measured and predicted phases of these elements, in the same method. Most of those were relaxed by a learned potential and then loosely by DFT, which in a few left the potential's cell as it was.", "In our tests the cohesive energies of 22 transition metals missed by 0.4 eV per atom on average, and a compound carries its elements' errors in proportion.", "The formation energy leaves out zero-point energy, which matters with so much hydrogen.", "An organic compound can lie far above the hull and still keep, since its bonds change only over high barriers.", "The groups are judged by their atoms' distances, and leave out bonds to metals.", "A label such as Cu1 counts that element's sites, in the structure's order.", "The formation energy is relative to fcc Cu, graphite, N₂ molecules, H₂ molecules and solid Br₂.", "Our list of phases has no other structure of this formula, so none was compared.", "r²SCAN binds monovalent Cu in halides too weakly against divalent Cu and the metal, by 0.3 to 0.5 eV for each Cu atom in our tests against measurement. So it makes the real CuCl, CuBr and CuI unstable, and halides with less Cu too stable.", "r²SCAN+rVV10 puts Cu's and Ag's filled d levels too high, so such a compound's gap is typically 0.6 to 1.1 eV too narrow, and can close."], "caution": "Some of these results are doubtful; see the notes after them.", "structure": {"cell": {"a": 7.162, "b": 8.592, "c": 14.029, "alpha": 85.28, "beta": 83.91, "gamma": 81.84}, "sites": [["Cu", "2i", 0.0342, 0.1492, 0.1931], ["Cu", "2i", 0.139, 0.0911, 0.6855], ["Cu", "2i", 0.2083, 0.4069, 0.0716], ["Cu", "2i", 0.2996, 0.5121, 0.4769], ["Cu", "2i", 0.3192, 0.9303, 0.2885], ["Cu", "2i", 0.3845, 0.8639, 0.84], ["C", "2i", 0.0062, 0.6473, 0.191], ["C", "2i", 0.1101, 0.6537, 0.6434], ["C", "2i", 0.2018, 0.9632, 0.0255], ["C", "2i", 0.2315, 0.8272, 0.5493], ["C", "2i", 0.2931, 0.208, 0.404], ["C", "2i", 0.3029, 0.6483, 0.1848], ["C", "2i", 0.3166, 0.1494, 0.9408], ["C", "2i", 0.4683, 0.3462, 0.3112], ["N", "2i", 0.0311, 0.7694, 0.2377], ["N", "2i", 0.0784, 0.7856, 0.6881], ["N", "2i", 0.1567, 0.8984, 0.6274], ["N", "2i", 0.1646, 0.0887, 0.0767], ["N", "2i", 0.1723, 0.5684, 0.1565], ["N", "2i", 0.2055, 0.6739, 0.5561], ["N", "2i", 0.2234, 0.7704, 0.2335], ["N", "2i", 0.239, 0.2094, 0.0217], ["N", "2i", 0.2967, 0.9959, 0.9397], ["N", "2i", 0.3546, 0.3504, 0.394], ["N", "2i", 0.3633, 0.1212, 0.3317], ["N", "2i", 0.4778, 0.2104, 0.2719], ["H", "2i", 0.0661, 0.5436, 0.6731], ["H", "2i", 0.1299, 0.3868, 0.8175], ["H", "2i", 0.1587, 0.8495, 0.0479], ["H", "2i", 0.1975, 0.1703, 0.4633], ["H", "2i", 0.3097, 0.8824, 0.4888], ["H", "2i", 0.3861, 0.2153, 0.8824], ["H", "2i", 0.4532, 0.6149, 0.1691], ["H", "2i", 0.4531, 0.5603, 0.7184], ["Br", "2i", 0.2618, 0.5973, 0.9116], ["Br", "2i", 0.39, 0.2664, 0.6419]], "relaxed_in": "r²SCAN+rVV10", "before_relaxation": {"source": "a measured one from the Crystallography Open Database", "space_group": "P-1", "cell": {"a": 7.362, "b": 8.68, "c": 14.309, "alpha": 86.4, "beta": 83.16, "gamma": 81.97}, "sites": [["Cu", "2i", 0.0288, 0.1531, 0.1875], ["Cu", "2i", 0.1515, 0.102, 0.6798], ["Cu", "2i", 0.2103, 0.4155, 0.0631], ["Cu", "2i", 0.2901, 0.5103, 0.4804], ["Cu", "2i", 0.3199, 0.925, 0.2918], ["Cu", "2i", 0.3992, 0.8532, 0.8434], ["C", "2i", 0.0092, 0.6499, 0.1896], ["C", "2i", 0.1166, 0.6578, 0.6492], ["C", "2i", 0.2074, 0.9662, 0.0238], ["C", "2i", 0.2338, 0.8243, 0.5548], ["C", "2i", 0.2884, 0.2078, 0.4033], ["C", "2i", 0.2965, 0.6527, 0.1837], ["C", "2i", 0.3174, 0.1469, 0.9388], ["C", "2i", 0.4528, 0.3467, 0.3126], ["N", "2i", 0.0307, 0.7674, 0.2402], ["N", "2i", 0.086, 0.7901, 0.6926], ["N", "2i", 0.162, 0.8989, 0.6313], ["N", "2i", 0.1652, 0.094, 0.0727], ["N", "2i", 0.1713, 0.5745, 0.1523], ["N", "2i", 0.2071, 0.6729, 0.5622], ["N", "2i", 0.2178, 0.7691, 0.2363], ["N", "2i", 0.2371, 0.2117, 0.0172], ["N", "2i", 0.3039, 0.994, 0.9393], ["N", "2i", 0.3446, 0.3499, 0.3961], ["N", "2i", 0.3563, 0.1223, 0.3311], ["N", "2i", 0.4638, 0.2134, 0.2711], ["H", "2i", 0.0792, 0.5628, 0.6761], ["H", "2i", 0.1076, 0.378, 0.8194], ["H", "2i", 0.1739, 0.8673, 0.0455], ["H", "2i", 0.2082, 0.173, 0.4549], ["H", "2i", 0.2966, 0.8716, 0.5011], ["H", "2i", 0.3778, 0.2025, 0.8877], ["H", "2i", 0.4262, 0.6271, 0.1697], ["H", "2i", 0.4857, 0.5687, 0.7134], ["Br", "2i", 0.2663, 0.5962, 0.9061], ["Br", "2i", 0.3972, 0.2672, 0.643]]}}, "values": {"formation_energy_eV_per_atom": -0.001, "energy_above_hull_meV_per_atom": 212, "cohesive_energy_eV_per_atom": 4.6, "band_gap_eV": 2.27, "gap_is_direct": false, "least_direct_gap_eV": 2.32, "density_g_per_cm3": 3.19, "volume_Å3_per_atom": 11.77, "magnetic_order": "none", "covalent_groups_of_non_metals_per_formula_unit": {"C2H2N3": 2}, "dimensions_of_bonding": 3, "is_polar": false, "nearest_neighbours_Å": {"C–H": 1.08, "C–N": 1.32, "Cu–N": 1.86, "Cu–Br": 2.5}, "neighbours": {"Cu1": "2 N at 1.87 Å (176° apart), 4 Cu at 2.90 to 3.10 Å and 1 Br at 3.20 Å [4 more N at 2.73 to 3.27 Å]", "Cu2 and Cu5": "2 N at 1.87 to 1.90 Å (142 to 166° apart), 1 Br at 2.50 to 2.70 Å and 1 Cu at 2.90 to 2.93 Å [CuN₂Br, flat, with angles of 94 to 166°]", "Cu3": "2 N at 1.86 and 1.87 Å (163° apart), 2 Br at 2.69 and 3.36 Å and 1 Cu at 3.01 Å [CuN₂Br₂, with angles of 88 to 163°; 1 more N at 2.79 Å]", "Cu4": "2 N at 1.86 Å (171° apart), 1 Cu at 2.98 Å and 2 Br at 3.06 and 3.35 Å [CuN₂Br₂, with angles of 88 to 171°]", "Cu6": "2 N at 1.87 Å (160° apart) and 1 Br at 2.65 Å [CuN₂Br, flat, with angles of 98, 101 and 160°]", "C1, C2, C3, C4, C5, C6, C7 and C8": "1 H at 1.08 Å and 2 N at 1.32 to 1.35 Å (N–C–N 111 to 112°)", "N1, N2, N3, N4, N7, N8, N11 and N12": "1 C at 1.32 to 1.33 Å, 1 N at 1.37 to 1.38 Å (C–N–N 106 to 107°) and 1 Cu at 1.86 to 1.90 Å", "N5, N6, N9 and N10": "2 C at 1.35 Å (104° apart) and 1 Cu at 1.86 to 1.87 Å", "H1, H2, H3, H4, H5, H6, H7 and H8": "1 C at 1.08 Å", "Br1": "4 Cu (2 at 2.65 to 2.69 and 2 at 3.20 to 3.36 Å, the nearest two 145° apart)", "Br2": "4 Cu (2 at 2.50 to 2.70 and 2 at 3.06 to 3.35 Å, the nearest two 97° apart)"}, "shortest_distances_of_other_pairs_Å": {"Cu–C": 2.85}, "lowest_mixture_of_other_formulas": [{"formula": "NH4Br", "space_group": "P-43m", "share_of_atoms": 0.333, "formation_energy_eV_per_atom": -0.6, "structure_is_from": "the Materials Project"}, {"formula": "N2", "space_group": "P4_2/mnm", "share_of_atoms": 0.278, "formation_energy_eV_per_atom": -0.047, "structure_is_from": "the Materials Project"}, {"formula": "C", "share_of_atoms": 0.222}, {"formula": "Cu", "share_of_atoms": 0.167}], "energy_above_that_mixture_meV_per_atom": 212}, "measured": ["Measured at 90 K: a = 7.362 Å, b = 8.680 Å, c = 14.309 Å, α = 86.40°, β = 83.16° and γ = 81.97° (Ouellette et al., Inorganic chemistry, 2006; COD 4350532). The relaxed volume is 5.6% smaller. In the measured cell, the relaxed fractional coordinates put every atom but H within 0.16 Å of its measured place, and every H within 0.27 Å. A measured place of H is often rough, above all where it was found with X-rays, which hardly see H and put it too near the atom that it is bonded to."], "notes_on_the_results": {"notes": ["DFT reaches this structure both by itself and after a learned potential has taken the relaxation's first steps. No distortion of lower symmetry was looked for, except any that an order of spins or orbitals brings, so the crystal may be unstable against one.", "Its volume ends 6% smaller than in the measured structure from which it began.", "Through their 2 N and 1 Br, Cu1, Cu2, Cu5 and Cu6 each share corners with 3 Cu (Cu–Br–Cu 55 to 165°). Through their 2 N and 2 Br, Cu3 and Cu4 each share an edge with 1 Cu, and corners with 4 Cu (Cu–Br–Cu 55 to 165°). That count leaves out C.", "No moments survive from a start with parallel spins.", "The band gap is indirect, from the zone-boundary point k = (0.5, 0.5, 0) to a point near k = (0.28, −0.1, 0.24). The least direct gap lies at a point near k = (0.28, −0.16, 0.33). Here k is in the reciprocal axes of the conventional cell."]}, "run_times": {"relaxation_and_ground_state": ["The learned potential PET-MAD, first guess at the structure, which DFT may not use (72 atoms): 47 s on 4 vCPUs (AMD EPYC).", "r²SCAN+rVV10 single point, 3 runs (72 atoms): from 21 s (12 k-points, spin-polarised) to 37 s (60 k-points) on 16 vCPUs (AMD EPYC), summing to 86 s.", "r²SCAN+rVV10 relaxation, 2 runs (72 atoms): 26 s (8 k-points, 7 steps) and 43 s (12 k-points, 9 steps) on 16 vCPUs (AMD EPYC).", "r²SCAN+rVV10 single point with band energies, 3 runs (72 atoms, 18 k-points): from 23 s (bands at 15 k-points) to 47 s (bands at 60 k-points) on 16 vCPUs (AMD EPYC), summing to 96 s.", "Together these used 70 vCPU-minutes."]}}